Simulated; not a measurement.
{"material": "amorphous Hf₇₆Sc₁₄Si₁₀ oxide", "family": "amorphous high-κ oxides", "design": {"base": "Hf", "second": "Sc", "second_percent": 14, "third": "Si", "third_percent": 10, "fourth": null, "fourth_percent": 0, "nitrogen": 0}, "nominal_atomic_percent": {"Hf": 25.94, "O": 65.87, "Sc": 4.78, "Si": 3.41}, "method": "The learned potential PET-MAD-S 1.6 cooled 6 melts of about 100 atoms (starting temperature 4200 to 4500 K) at 91 to 290 K/ps, with its pressure corrected to DFT's, to 45% of their starting temperature, and then to 300 K in a few ps. r²SCAN+rVV10 then relaxed each glass's atoms and volume at 0 K. Springs kept the hot anions from pairing. So fast a quench leaves more disorder than a real glass has, and the composition may really crystallise or unmix. VASP then calculated the cells in r²SCAN+rVV10 at one k-point, without spin. A cell counts as relaxed if no force is over 0.15 eV/Å. A learned potential proposes how the ions follow a strain or a field, and directions in which it slides are pinned. That can leave one cell's modulus a fifth too high. The moduli are Voigt's averages, an upper bound. Neighbours are counted within 1.32 times the cation's usual distance to its three nearest anions, and their means are over the cations. The mean bond length averages each kind of bond's median. The formation energy is from the elements' crystals and molecules, whose runs had their own cutoff and k-meshes, with no correction. The electrons' responses are plain r²SCAN's. The spectrum is of independent electrons on a finer mesh, with the empty bands raised by HSE06's shift. Tauc's line is fitted where α is 30,000 to 200,000 per cm, and no gap is given where it ends well below the cells' lowest transitions. The index is at 633 nm, from ε∞ in a finite field, with that spectrum's dispersion.", "check_against_measurements": {"summary": "Against measurements on dense films and bulk glasses of oxides and oxynitrides, this method's mean error, and its root-mean-square error in a change, were: density 1% low and 5% (45 cases); Young's modulus 18% low and 21% (29 cases); index 1% high and 3% (34 cases); dielectric constant κ 3% low and 37% (76 cases); Tauc gap 13% low and 23% (31 cases, and 1 with no value). Over amorphous materials of all sorts, they were 1% high and 2% for 50 bond lengths, and 1% high and 13% for 53 coordination numbers. No formation energy or thermal conductivity was compared.", "properties": {"density": {"bar": "met", "least_change_taken_as_resolved": "12%"}, "Young's modulus": {"bar": "missed, with an error in a change of 21% (23% among films), against a bar of 11% and 64% for predicting no change", "least_change_taken_as_resolved": "26%"}, "refractive index": {"bar": "missed, with an error in a change of 4.1% among films, against a bar of 3.5% and 19% for predicting no change", "least_change_taken_as_resolved": "7%"}, "dielectric constant κ": {"bar": "missed, with an error in a change of 37% (45% among films), against a bar of 15% and 90% for predicting no change", "least_change_taken_as_resolved": "57%"}, "Tauc gap": {"bar": "missed, with an error in a change of 23%, against a bar of 9% and 39% for predicting no change", "least_change_taken_as_resolved": "26%"}, "mean bond length": {"bar": "missed, with an error in a change of 2.7% among films, against a bar of 2% and 22% for predicting no change", "least_change_taken_as_resolved": "4%"}, "mean coordination number": {"bar": "missed, with an error in a change of 13% (15% among films), against a bar of 10% and 69% for predicting no change", "least_change_taken_as_resolved": "17%"}}}, "density_g_per_cm3": {"mean": 8.133, "standard_error": 0.049, "cells": 6}, "youngs_modulus_gpa": {"mean": 141.599, "standard_error": 3.965, "cells": 6}, "refractive_index": {"mean": 2.041, "standard_error": 0.008, "cells": 4}, "static_dielectric_constant": {"mean": 18.119, "standard_error": 0.818, "cells": 4}, "tauc_gap_ev": {"mean": 5.58, "standard_error": 0.031, "cells": 4}, "mean_coordination": {"mean": 6.132, "standard_error": 0.035, "cells": 6}, "mean_bond_length_angstrom": {"mean": 2.075, "standard_error": 0.004, "cells": 6}, "formation_energy_ev_per_atom": {"mean": -3.653, "standard_error": 0.009, "cells": 6}, "reuss_lower_bound_on_youngs_modulus_gpa": 127.905, "neighbours": {"Hf": {"O": {"number": 6.404, "median_distance_angstrom": 2.105}}, "O": {"Hf": {"number": 2.523, "median_distance_angstrom": 2.105}, "Sc": {"number": 0.437, "median_distance_angstrom": 2.118}, "Si": {"number": 0.215, "median_distance_angstrom": 1.636}}, "Sc": {"O": {"number": 6.179, "median_distance_angstrom": 2.118}}, "Si": {"O": {"number": 4.048, "median_distance_angstrom": 1.636}}}, "spectrum": {"note": "Near and below the gap it includes the defect states that so fast a quench leaves.", "photon_energy_ev": [4.6, 5.1, 5.6, 6.1, 6.6, 7.1, 7.6, 8.1, 8.6], "epsilon_2": [0.0, 0.0, 0.054, 0.431, 1.556, 3.011, 4.282, 5.034, 5.112]}, "notes_on_the_results": {"remarks": ["1 of the 6 melts showed Bragg peaks at first, and ended amorphous only when cooled again, faster.", "HSE06's highest filled and lowest empty levels at Γ, which may be a defect's, lie 5.40, 5.42, 5.46, 5.44 eV apart in the cells. It puts the six levels on each side of the gap 1.16 eV further apart, on average, than r²SCAN does.", "Tauc's line is fitted to the cells' mean r²SCAN spectrum of independent electrons, raised by that much, where α is 30,000 to 200,000 cm⁻¹. α first reaches 10,000 cm⁻¹ at 5.70 eV and 100,000 cm⁻¹ at 6.35 eV.", "The cells' own indices are 2.028, 2.046, 2.029, 2.063, and those cells' mean density is 8.073 g/cm³."]}, "run_times": ["melt and quench on the learned potential PET-MAD-S 1.6 (with VASP's single points, to correct its pressure), 6 runs (97 to 102 atoms): 3,056 to 6,252 s each on 4 vCPUs (AMD EPYC, Intel Xeon).", "r²SCAN+rVV10 relaxation in VASP, 6 runs (97 to 102 atoms): 301 to 1,047 s each on 16 vCPUs (AMD EPYC, Intel Xeon).", "r²SCAN response to a field in VASP, 4 runs (100 to 102 atoms): 846 to 1,873 s each on 16 vCPUs (AMD EPYC, Intel Xeon).", "r²SCAN+rVV10 force constants in VASP, 4 runs (100 to 102 atoms): 573 to 1,486 s each on 16 vCPUs (AMD EPYC, Intel Xeon).", "r²SCAN+rVV10 elastic constants in VASP, 6 runs (97 to 102 atoms): 1,252 to 2,241 s each on 16 vCPUs (AMD EPYC, Intel Xeon).", "HSE06 levels in VASP, 4 runs (100 to 102 atoms): 196 to 419 s each on 16 vCPUs (AMD EPYC, Intel Xeon).", "r²SCAN optical spectrum in VASP, 4 runs (100 to 102 atoms): 742 to 1,083 s each on 16 vCPUs (AMD EPYC)."]}